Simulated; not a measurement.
{"formula": "Ra2BeSb2", "space_group": "Ibam", "property": "Mössbauer parameters", "of": {"nucleus": "121Sb"}, "method": {"name": "r²SCAN+rVV10", "program": "dft", "known_error": "In our tests its isomer shifts missed 16 measured ones by 0.5 mm/s on average, and its quadrupole couplings missed 83 measured ones of various elements, three of them Sb's, by 10% in the median."}, "notes": ["The parameters are for atoms at rest. Velocities are for the γ ray of 37.13 keV. The coupling is eQVzz, for the ground level's tabulated quadrupole moment Q of −543 mb (Stone, IAEA, INDC(NDS)-0833, 2021).", "The isomer shift is against InSb, from the density at the nucleus by a straight line that is fitted to the measured shifts of 16 sites. In our tests that line put InSb itself at +0.47 mm/s, and not at zero. How well it ranks similar crystals hasn't been tested.", "Spin–orbit coupling is left out, which can move the gradients at and beside Sb. In our tests it moved some heavy elements' by next to nothing, and Bi's in Bi₂Se₃ by over half.", "The remaining notes are on the crystal's structure and ground state.", "Nearly all the compounds of Ra from which the hull is built are copies of like elements' compounds, so a missing competing phase is likelier than usual.", "Without spin–orbit coupling, a narrow gap in r²SCAN+rVV10 of a compound of Sb, Te, Hg or Tl can be too wide as well as too narrow.", "With spin–orbit coupling a gap in r²SCAN+rVV10 is usually too narrow, so it needn't be nearer the real one than the gap without."], "structure": {"cell": {"a": 7.304, "b": 14.356, "c": 6.887}, "sites": [["Ra", "8j", 0.1975, 0.3617, 0], ["Be", "4a", 0, 0, 0.25], ["Sb", "8j", 0.1859, 0.1015, 0]], "relaxed_in": "r²SCAN+rVV10", "starting_structure": "a guess, made by putting other elements into another crystal's structure, with its cell estimated from like compounds, by learned potentials and a fit to DFT's volumes"}, "values": {"sites": {"Sb": {"isomer_shift_mm_per_s": 1.17, "quadrupole_coupling_mm_per_s": 4.55, "Vzz_1e21_V_per_m2": -10.4, "asymmetry": 0.2, "Vzz_axis": "at 89° to its shortest bond (to Be)"}}}, "ground_state": {"method": "r²SCAN+rVV10", "program": "dft", "energy_above_hull_meV_per_atom": 36, "magnetic_order": "none"}, "notes_on_the_results": {"notes": ["By Löwdin's projections, Sb's valence shell holds 1.41 s and 3.74 p electrons, of which the p orbital along the axis of Vzz holds 1.36 electrons, and the two across it 1.19 each on average. These counts move charge from anions to cations, so they compare only between sites with like neighbours, and to about 0.03 electron. In our tests an imbalance of under 0.2 electron followed the gradient poorly. In a few test crystals an s electron was worth about −19 mm/s of shift, and a p electron +1."]}, "run_times": {"this_property": ["r²SCAN+rVV10 single point with electric field gradients (10 atoms, 120 k-points): 37 s on 4 vCPUs (Intel Xeon).", "r²SCAN+rVV10 single point (10 atoms, 120 k-points): 1.8 min on 4 vCPUs (Intel Xeon).", "Together these used 9.5 vCPU-minutes."]}}